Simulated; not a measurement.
{"formula": "Ga8SbAs7", "space_group": "F-43m", "property": "point defect", "of": {"defect": "interstitial Sb"}, "method": {"name": "HSE06 supercell at one k-point, with the atoms relaxed from where r²SCAN left them after a search in PBEsol, and corrected for its size, with r²SCAN's changes of energy in a larger supercell of 128 atoms", "program": "VASP 6.6.1, with our DFT code for the band gap and the permittivities, and pydefect 0.10.1 for the correction", "known_error": "This sort of defect wasn't checked systematically, but donors' levels deeper than 0.1 eV were 0.3 eV from measured ones on average, and anion vacancies' 0.5 eV; those tests had no larger supercell and no relaxation in the hybrid."}, "notes": ["Charges from +1 to −3 were calculated, in a supercell of 64 atoms whose images lie 11.5 Å apart. There, at one mean-value k-point, away from Γ, VASP relaxed 44 defect structures with PBEsol, and then, with r²SCAN, the best at each charge that the defect held. A relaxation stops, often at its first step in the second functional, once it is predicted to gain under 4 meV more in the first or 8 meV in the second, and that gain is counted. One that runs out of steps may have up to 50 meV left. The size correction (after Kumagai and Oba) uses a static permittivity of 13.2, from our DFT code's perturbation theory with r²SCAN. That functional gives this crystal a direct gap of only 0.55 eV, so the permittivity is a rough one, from a coarse k-mesh that avoids the points of high symmetry.", "The remaining notes are on the crystal's structure and ground state.", "With spin–orbit coupling a gap in r²SCAN is usually too narrow, so it needn't be nearer the real one than the gap without."], "caution": "The crystal's structure or ground state is in some doubt; see the notes after the results.", "structure": {"cell": {"a": 11.455}, "sites": [["Ga", "16e", 0.1295, 0.1295, 0.1295], ["Ga", "16e", 0.6247, 0.6247, 0.6247], ["Sb", "4a", 0, 0, 0], ["As", "4b", 0.5, 0.5, 0.5], ["As", "24g", 0.0001, 0.25, 0.25]], "relaxed_in": "r²SCAN", "starting_structure": "an ordered model of a disordered alloy, made by putting other elements into a structure from the Materials Project or the Crystallography Open Database and relaxing it with the learned potential PET-OMat"}, "values": {"host_band_gap_eV": 0.91, "stable_charges": [1, 0], "transition_levels": [{"charges": "+1/0", "above_valence_band_eV": 0.14, "below_conduction_band_eV": 0.77}]}, "ground_state": {"method": "r²SCAN", "program": "our DFT code", "energy_above_hull_meV_per_atom": 18, "magnetic_order": "none"}, "notes_on_the_results": {"notes": ["VASP then relaxed the perfect cell and five of the defect's structures in HSE06, on the same lattice. The perfect cell's atoms hardly moved. The valence-band top is the perfect cell's highest level, moved by r²SCAN's step from its k-point to the true top, and the gap of 0.9 eV is HSE06's by our DFT code. These values leave out spin–orbit coupling, which narrows the ground state's gap by 0.14 eV.", "With r²SCAN, VASP also relaxed the states that are stable or nearly so in a larger supercell, of 128 atoms whose images lie 16.2 Å apart, and corrected them likewise. That changed their energies by −0.07 eV at +1 and +0.05 eV at 0. HSE06 wasn't run in that cell, and its energies at those charges are given the same changes.", "As the Fermi level rises through the gap, the defect's charge goes from +1 to 0. (+1/0) lies 0.14 eV above the valence-band top and 0.77 eV below the conduction-band bottom. No negative state was found to be stable in the gap (though the crossing (0/−1) lies only 0.41 eV inside the conduction band).", "Counting from the valence-band top, the study from r²SCAN's energies, in the same gap, has (+1/0) at 0.01 eV.", "At a charge of 0, with one unpaired electron and 51% of the atoms' spin on two As, it has 4 Ga at 2.61 to 2.64 Å, and one As atom has moved 3.4 Å away from it. At a charge of +1, it has 1 As at 2.58 Å and 4 Ga at 2.59 to 2.87 Å, and one As atom has moved 2.3 Å away from it.", "At a charge of −1 it can rearrange, but the best such structure that was found misses being stable by 0.41 eV where it comes nearest: it has 3 Ga at 2.49 to 3.02 Å and 1 As at 2.57 Å, and one As atom has moved 1.6 Å away from it.", "The defect's own relaxation in HSE06 gained 0.01 eV at +1, 0.02 eV at 0, 0.02 eV at −1, 0.02 eV at −2 and 0.02 eV at −3.", "Each charge's spin was chosen in PBEsol, at a k-point that splits degenerate levels, so a higher one may be the true one. Only its likeliest places were calculated, so a lower one may have been missed. At a charge of 0 and +1 it has pushed one As so far that it may have taken that atom's site, and left that atom as the interstitial. The two may then cost less apart. Only the nearest neighbours are listed, so longer bonds may be left out.", "The remaining notes are on the crystal's structure and ground state.", "Without spin–orbit coupling, a narrow gap in r²SCAN of a compound of Sb, Te, Hg or Tl can be too wide as well as too narrow."]}, "run_times": {"this_property": ["Our DFT code, r²SCAN single point (16 atoms, 3×3×3 k-mesh): 9 s on 4 vCPUs (Intel Xeon Platinum 8488C).", "Our DFT code, HSE06 single point (16 atoms, 4×4×4 k-mesh): 40 s on 16 vCPUs (AMD EPYC).", "Our DFT code, r²SCAN single point with band energies (16 atoms, 4×4×4 k-mesh, bands at 4 k-points): 15 s on 4 vCPUs (Intel Xeon 6975P-C).", "Our DFT code, r²SCAN DFPT permittivity and Born charges with their ground state (16 atoms, 3×3×3 k-mesh): 7.4 min on 4 vCPUs (Intel Xeon Platinum 8175M).", "Our DFT code, r²SCAN DFPT Γ-point phonons with their ground state (16 atoms, 3×3×3 k-mesh): 15 min on 16 vCPUs (AMD EPYC).", "pydefect, finite-size charge corrections, 51 runs: 2 to 3 s each on 4 vCPUs, summing to 2.0 min.", "Its runs, timed or not, include those on the perfect crystal, and the semilocal search for the defect's structures."]}}